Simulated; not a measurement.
{"material": "amorphous Ga₂O₃ on monolayer MoSe₂", "family": "amorphous insulators on monolayer channels", "design": {"channel": "MoSe2", "host": "Ga", "guest": null, "share": 0.3, "nitrogen": 0}, "what": "one periodic stack of amorphous Ga₂O₃ and monolayer MoSe₂, with two interfaces", "formula": "Ga58Mo12H8O91Se24", "method": "A stack is periodic, with one perfect trigonal prismatic sheet of 12 formula units between the two faces of a film of the insulator. The film was melted and quenched alone by the learned potential PET-MAD, with every mass set to 25 u, and four hydrogens on each face, which extra anions balance (two H₂O in an oxide). Restraints kept it within 21 Å, the anions apart, and each hydrogen on an anion near its face. That potential, with D3's dispersion, laid the sheet on the film and set the stack's height. Then r²SCAN+rVV10 relaxed its atoms for up to about eight steps at Γ, and r²SCAN at one other k-point lined up the sheet and the film's middle by the potentials at their atoms. The insulator's edges are medians over 6 cells of the glass alone, which PET-MAD quenched and r²SCAN relaxed. They are from PBE0 with 1/ε∞ of exact exchange, in one snapshot of PET-MAD's zero-point and 300 K vibrations. The sheet is cut from the 2H crystal, as r²SCAN+rVV10 relaxes that. Its edges are the free sheet's in HSE06, each moved as spin–orbit coupling moves r²SCAN's. The code is our DFT code, but for the crystal, the spin–orbit shifts and the glass's ε∞, which are VASP's.", "check_against_measurements": {"summary": "This method failed its check, against 20 barriers for holes by photoemission on MoS₂ and WS₂ of one or more layers. A change of insulator was 1.31 eV off (root mean square), where 0.5 was allowed and predicting no change gives 1.28. The values were 1.0 eV off, and the worst, one each of TiO₂ and ZnO, 2.5 eV. Three changes of channel on silica were 0.95 eV off, against 0.57. Six conduction edges by internal photoemission were from 0.4 eV too low to 1.4 eV too high. These figures are from before hydrogen was tethered to the anions in the melt. The channel's gap, which the barrier for electrons subtracts, is unchecked, as are the density, the permittivity and the bonds.", "properties": {}}, "caveats": ["The barriers rest on the dipoles of the film's faces, which the potential and the assumed amount of hydrogen set, and the standard errors leave that out. The potential feels no long-range field, and nothing keeps a film unpolarised. So a stack's barriers are for the film's middle, between faces whose own can differ by 2 eV. An insulator that is grown on a sheet may meet it quite differently, and its screening of the sheet's gap isn't included.", "A stack has a gap if r²SCAN gives it over 0.3 eV at its one k-point. The others are averaged in, and the mean is unsound if they are the majority.", "By our own rule, a cell is partly crystallised if its cations' strongest Bragg peak is over half a perfect crystal's. Glassy ones have 0.15 to 0.4 of it, and some lie between.", "The hybrid's gaps of these glasses can miss those of real films by about 2 eV either way. Silica's is 9.9 eV against a measured 8.9 (Afanas'ev and Stesmans, 2000).", "The quick quench leaves defects in some films, such as molecules of water, or silicon with under four anions."], "this_stack": {"electron_barrier_ev": -0.091, "hole_barrier_ev": 2.978, "r2scan_gap_at_one_k_point_ev": 1.471}, "mean_of_all_stacks": {"electron_barrier_ev": -0.38, "hole_barrier_ev": 3.267, "percent_with_a_gap": 100.0}, "partly_crystallised": false, "strongest_bragg_peak_of_the_cations": 0.225, "closest_pair_across_without_hydrogen": {"atoms": "Se–O", "angstrom": 2.94}, "hydrogens_on_no_anion": 0, "oxygens_with_two_or_more_hydrogens": 1, "quench_ps": 15.3, "structure_from_learned_potential": {"lattice_angstrom": [[11.46, 0.0, 0.0], [-5.73, 9.924, 0.0], [0.0, 0.0, 24.972]], "sites_fractional": [["Mo", 0.1982, 0.6659, 0.071], ["Se", 0.8643, 0.3316, 0.0044], ["Se", 0.8648, 0.3323, 0.1375], ["Mo", 0.3658, 0.9998, 0.0705], ["Se", 0.031, 0.6643, 0.004], ["Se", 0.0309, 0.666, 0.1366], ["Mo", 0.1993, 0.1679, 0.0699], ["Se", 0.8646, 0.8316, 0.0043], ["Se", 0.8657, 0.8335, 0.1363], ["Mo", 0.3666, 0.4993, 0.0724], ["Se", 0.0318, 0.1673, 0.0037], ["Se", 0.0326, 0.1662, 0.1364], ["Mo", 0.5329, 0.8328, 0.0711], ["Se", 0.2005, 0.4991, 0.0059], ["Se", 0.1979, 0.4998, 0.1376], ["Mo", 0.5337, 0.3327, 0.0723], ["Se", 0.1994, 0.0001, 0.0036], ["Se", 0.1975, 0.0016, 0.1348], ["Mo", 0.6988, 0.6653, 0.0716], ["Se", 0.3698, 0.3343, 0.0064], ["Se", 0.3651, 0.3317, 0.1379], ["Mo", 0.8654, 0.9998, 0.0702], ["Se", 0.533, 0.6648, 0.0058], ["Se", 0.5327, 0.6668, 0.1384], ["Mo", 0.6987, 0.1655, 0.0713], ["Se", 0.3655, 0.8323, 0.0045], ["Se", 0.3653, 0.8326, 0.1367], ["Mo", 0.8643, 0.498, 0.0708], ["Se", 0.5332, 0.1671, 0.0049], ["Se", 0.5313, 0.1642, 0.138], ["Mo", 0.0316, 0.8325, 0.0699], ["Se", 0.698, 0.499, 0.0053], ["Se", 0.7001, 0.4999, 0.1385], ["Mo", 0.0311, 0.3323, 0.0711], ["Se", 0.6982, 0.9996, 0.0044], ["Se", 0.6997, 0.9992, 0.1374], ["O", 0.7672, 0.1096, 0.6399], ["Ga", 0.2315, 0.8591, 0.3043], ["Ga", 0.2711, 0.5184, 0.8575], ["O", 0.3306, 0.228, 0.321], ["Ga", 0.6389, 0.7342, 0.3299], ["Ga", 0.211, 0.1034, 0.8253], ["O", 0.3636, 0.6507, 0.4118], ["O", 0.1042, 0.4892, 0.8818], ["O", 0.961, 0.3595, 0.7975], ["Ga", 0.3342, 0.2004, 0.4959], ["Ga", 0.5207, 0.9531, 0.3313], ["Ga", 0.1587, 0.1577, 0.6025], ["Ga", 0.8033, 0.2026, 0.8131], ["O", 0.6584, 0.3862, 0.7852], ["Ga", 0.3188, 0.4947, 0.6302], ["Ga", 0.8465, 0.9432, 0.4179], ["O", 0.4003, 0.2255, 0.8375], ["O", 0.1827, 0.8518, 0.2338], ["Ga", 0.3851, 0.6556, 0.7544], ["O", 0.1394, 0.9466, 0.3342], ["Ga", 0.8162, 0.168, 0.4919], ["O", 0.5921, 0.4984, 0.3838], ["Ga", 0.0808, 0.2785, 0.2776], ["Ga", 0.6103, 0.722, 0.8535], ["O", 0.5569, 0.3853, 0.2784], ["O", 0.7919, 0.6303, 0.7594], ["Ga", 0.3362, 0.6289, 0.3366], ["Ga", 0.1858, 0.1137, 0.3698], ["O", 0.214, 0.8076, 0.6187], ["O", 0.9013, 0.8624, 0.8009], ["O", 0.3558, 0.7985, 0.7231], ["O", 0.2344, 0.5374, 0.5099], ["O", 0.331, 0.8278, 0.5206], ["O", 0.0649, 0.7976, 0.7237], ["O", 0.4667, 0.5012, 0.6033], ["O", 0.2114, 0.9419, 0.8077], ["O", 0.3544, 0.7924, 0.3182], ["Ga", 0.0144, 0.2421, 0.398], ["O", 0.9779, 0.0962, 0.6109], ["O", 0.854, 0.9463, 0.7118], ["O", 0.6616, 0.2229, 0.5665], ["Ga", 0.962, 0.2588, 0.6176], ["Ga", 0.6076, 0.112, 0.6967], ["Ga", 0.3596, 0.8104, 0.6488], ["O", 0.8595, 0.1077, 0.4313], ["O", 0.0336, 0.7861, 0.5229], ["O", 0.2694, 0.2482, 0.6599], ["O", 0.3304, 0.041, 0.5091], ["Ga", 0.3547, 0.929, 0.4579], ["O", 0.161, 0.9976, 0.5979], ["Ga", 0.7117, 0.8311, 0.5329], ["O", 0.953, 0.268, 0.5393], ["Ga", 0.9036, 0.9739, 0.8567], ["Ga", 0.3649, 0.6915, 0.5383], ["Ga", 0.7402, 0.3631, 0.6204], ["Ga", 0.9281, 0.3543, 0.7187], ["O", 0.4637, 0.5874, 0.311], ["Ga", 0.1872, 0.5258, 0.4338], ["O", 0.1706, 0.4924, 0.3515], ["O", 0.1868, 0.8634, 0.4309], ["O", 0.8787, 0.0913, 0.8105], ["Ga", 0.6986, 0.505, 0.3276], ["O", 0.3169, 0.3991, 0.8974], ["Ga", 0.1413, 0.351, 0.5244], ["Ga", 0.623, 0.6488, 0.6201], ["O", 0.8497, 0.8765, 0.4853], ["Ga", 0.747, 0.2677, 0.3765], ["O", 0.929, 0.7529, 0.402], ["O", 0.1329, 0.3447, 0.4488], ["Ga", 0.8177, 0.9782, 0.6436], ["Ga", 0.054, 0.5445, 0.8069], ["O", 0.0198, 0.4098, 0.2635], ["Ga", 0.7954, 0.0334, 0.3024], ["O", 0.7978, 0.4786, 0.5565], ["Ga", 0.2824, 0.3456, 0.7324], ["Ga", 0.9456, 0.8328, 0.33], ["O", 0.7506, 0.4901, 0.6699], ["O", 0.757, 0.2017, 0.7393], ["O", 0.0003, 0.539, 0.7308], ["Ga", 0.7733, 0.5337, 0.8302], ["O", 0.8147, 0.4415, 0.3383], ["O", 0.7426, 0.8631, 0.888], ["O", 0.974, 0.8873, 0.2511], ["Ga", 0.3953, 0.4005, 0.2891], ["O", 0.7333, 0.6828, 0.5604], ["O", 0.0989, 0.2077, 0.3444], ["Ga", 0.4451, 0.4059, 0.8436], ["O", 0.5321, 0.7463, 0.5065], ["Ga", 0.3984, 0.2029, 0.6798], ["Ga", 0.0045, 0.4859, 0.3314], ["O", 0.6648, 0.1818, 0.8538], ["Ga", 0.6368, 0.0556, 0.5859], ["O", 0.45, 0.3474, 0.7293], ["Ga", 0.1241, 0.8831, 0.6564], ["O", 0.3678, 0.6769, 0.6119], ["Ga", 0.9766, 0.1158, 0.7473], ["O", 0.6256, 0.8747, 0.2957], ["O", 0.2505, 0.3723, 0.2497], ["Ga", 0.919, 0.6252, 0.6978], ["O", 0.5698, 0.2353, 0.6627], ["O", 0.31, 0.5113, 0.7041], ["O", 0.4382, 0.6691, 0.8842], ["O", 0.6776, 0.8387, 0.6087], ["O", 0.9239, 0.3111, 0.3626], ["O", 0.613, 0.5581, 0.852], ["O", 0.3224, 0.2164, 0.4234], ["O", 0.66, 0.8051, 0.4002], ["Ga", 0.0604, 0.7019, 0.4], ["O", 0.6939, 0.1042, 0.3357], ["O", 0.0427, 0.552, 0.4287], ["O", 0.8707, 0.9449, 0.3437], ["O", 0.5263, 0.326, 0.488], ["O", 0.7497, 0.2691, 0.457], ["O", 0.8993, 0.3717, 0.6438], ["O", 0.0546, 0.0293, 0.4267], ["O", 0.3474, 0.4591, 0.7996], ["O", 0.4916, 0.9366, 0.4165], ["O", 0.1548, 0.3703, 0.6021], ["O", 0.2861, 0.0194, 0.6942], ["O", 0.9286, 0.1233, 0.2546], ["Ga", 0.6331, 0.4795, 0.7235], ["O", 0.6969, 0.0072, 0.5267], ["Ga", 0.3158, 0.9321, 0.7508], ["O", 0.9507, 0.7294, 0.6345], ["O", 0.5767, 0.7448, 0.7807], ["O", 0.1602, 0.1766, 0.7669], ["Ga", 0.0173, 0.8721, 0.4612], ["Ga", 0.5183, 0.792, 0.4368], ["Ga", 0.5546, 0.212, 0.8102], ["Ga", 0.8842, 0.6672, 0.5656], ["Ga", 0.5053, 0.3368, 0.4132], ["O", 0.567, 0.2363, 0.3751], ["Ga", 0.4761, 0.2057, 0.3095], ["Ga", 0.0271, 0.8079, 0.7948], ["O", 0.0166, 0.2567, 0.7015], ["O", 0.0741, 0.6823, 0.3263], ["O", 0.4218, 0.0285, 0.2984], ["O", 0.9778, 0.649, 0.83], ["Ga", 0.2121, 0.8888, 0.5529], ["O", 0.2462, 0.621, 0.8031], ["O", 0.0824, 0.061, 0.8758], ["O", 0.5121, 0.9774, 0.6413], ["O", 0.6367, 0.6455, 0.6935], ["Ga", 0.747, 0.7739, 0.7465], ["O", 0.4918, 0.0732, 0.7595], ["O", 0.2233, 0.2375, 0.5357], ["O", 0.7832, 0.4536, 0.8914], ["Ga", 0.6863, 0.3388, 0.509], ["O", 0.766, 0.6859, 0.3092], ["H", 0.0602, 0.8918, 0.24], ["H", 0.9825, 0.9769, 0.2488], ["H", 0.2627, 0.9187, 0.2157], ["H", 0.0865, 0.4768, 0.2399], ["H", 0.2435, 0.3094, 0.9054], ["H", 0.7411, 0.3567, 0.8863], ["H", 0.1013, 0.5317, 0.9148], ["H", 0.4318, 0.7446, 0.8977]]}, "structure_after_r2scan": {"lattice_angstrom": [[11.46, 0.0, 0.0], [-5.73, 9.924, 0.0], [0.0, 0.0, 24.972]], "sites_fractional": [["Mo", 0.2553, 0.7168, 0.0654], ["Se", 0.922, 0.382, 0.999], ["Se", 0.9212, 0.3834, 0.1315], ["Mo", 0.4231, 0.0506, 0.065], ["Se", 0.0893, 0.7162, 0.9976], ["Se", 0.0869, 0.715, 0.1307], ["Mo", 0.2568, 0.218, 0.0656], ["Se", 0.9218, 0.8827, 0.9983], ["Se", 0.9239, 0.8849, 0.1307], ["Mo", 0.4232, 0.5499, 0.0672], ["Se", 0.0895, 0.2177, 0.9992], ["Se", 0.0886, 0.216, 0.1321], ["Mo", 0.5894, 0.8835, 0.0656], ["Se", 0.2575, 0.5499, 0.0005], ["Se", 0.2549, 0.5507, 0.133], ["Mo", 0.5911, 0.384, 0.0666], ["Se", 0.2569, 0.0517, 0.9983], ["Se", 0.2558, 0.0505, 0.1309], ["Mo", 0.7561, 0.7169, 0.0658], ["Se", 0.4267, 0.3854, 0.0006], ["Se", 0.4232, 0.3826, 0.1334], ["Mo", 0.9221, 0.0504, 0.0648], ["Se", 0.5886, 0.7152, 0.0002], ["Se", 0.5907, 0.7182, 0.1331], ["Mo", 0.7551, 0.2152, 0.0653], ["Se", 0.4227, 0.883, 0.9986], ["Se", 0.4221, 0.8836, 0.132], ["Mo", 0.9218, 0.5501, 0.0644], ["Se", 0.5896, 0.218, 0.999], ["Se", 0.5894, 0.2154, 0.1325], ["Mo", 0.0896, 0.8832, 0.0643], ["Se", 0.7549, 0.5508, 0.9989], ["Se", 0.7581, 0.5514, 0.1327], ["Mo", 0.0892, 0.3833, 0.0659], ["Se", 0.7548, 0.0491, 0.9983], ["Se", 0.7562, 0.0497, 0.1322], ["O", 0.7561, 0.0991, 0.6398], ["Ga", 0.2218, 0.8531, 0.3047], ["Ga", 0.2516, 0.5023, 0.8583], ["O", 0.3208, 0.2205, 0.323], ["Ga", 0.6264, 0.7241, 0.3321], ["Ga", 0.1977, 0.0913, 0.8261], ["O", 0.3528, 0.6418, 0.4138], ["O", 0.0997, 0.504, 0.8839], ["O", 0.9427, 0.3464, 0.801], ["Ga", 0.3222, 0.1908, 0.4973], ["Ga", 0.51, 0.9456, 0.3323], ["Ga", 0.1459, 0.1455, 0.6034], ["Ga", 0.7855, 0.1871, 0.8145], ["O", 0.6444, 0.3724, 0.7861], ["Ga", 0.3055, 0.4831, 0.6311], ["Ga", 0.8366, 0.9348, 0.4193], ["O", 0.3855, 0.2128, 0.8387], ["O", 0.176, 0.8536, 0.2343], ["Ga", 0.3707, 0.6403, 0.7562], ["O", 0.1288, 0.9385, 0.3356], ["Ga", 0.8043, 0.1585, 0.4928], ["O", 0.5835, 0.491, 0.386], ["Ga", 0.0704, 0.2648, 0.2774], ["Ga", 0.5964, 0.7065, 0.8553], ["O", 0.5465, 0.3782, 0.2801], ["O", 0.7748, 0.6173, 0.7608], ["Ga", 0.3243, 0.6213, 0.3386], ["Ga", 0.1751, 0.1053, 0.3709], ["O", 0.2028, 0.7975, 0.6202], ["O", 0.8891, 0.8531, 0.8007], ["O", 0.3427, 0.786, 0.7249], ["O", 0.2238, 0.5277, 0.512], ["O", 0.3205, 0.8184, 0.5221], ["O", 0.0485, 0.7844, 0.7245], ["O", 0.4532, 0.4908, 0.6032], ["O", 0.1971, 0.9297, 0.8082], ["O", 0.3422, 0.785, 0.3207], ["Ga", 0.0033, 0.234, 0.3989], ["O", 0.9665, 0.0857, 0.6129], ["O", 0.8386, 0.9349, 0.7128], ["O", 0.6488, 0.2114, 0.5676], ["Ga", 0.9495, 0.2483, 0.6191], ["Ga", 0.5931, 0.0995, 0.6981], ["Ga", 0.3472, 0.7989, 0.6506], ["O", 0.8488, 0.099, 0.4324], ["O", 0.0215, 0.7759, 0.5241], ["O", 0.2571, 0.2361, 0.6604], ["O", 0.3172, 0.0309, 0.5106], ["Ga", 0.3431, 0.9197, 0.4593], ["O", 0.1477, 0.9852, 0.5991], ["Ga", 0.7001, 0.8192, 0.5334], ["O", 0.9403, 0.257, 0.5407], ["Ga", 0.8902, 0.961, 0.8576], ["Ga", 0.3542, 0.6819, 0.5399], ["Ga", 0.7279, 0.3514, 0.6218], ["Ga", 0.9136, 0.3417, 0.7212], ["O", 0.4511, 0.5776, 0.3138], ["Ga", 0.175, 0.5182, 0.4358], ["O", 0.1576, 0.4877, 0.3538], ["O", 0.1755, 0.8542, 0.432], ["O", 0.8645, 0.0789, 0.812], ["Ga", 0.6879, 0.4971, 0.3291], ["O", 0.2882, 0.3754, 0.8964], ["Ga", 0.1288, 0.3413, 0.5256], ["Ga", 0.6098, 0.6374, 0.6205], ["O", 0.8396, 0.8674, 0.4866], ["Ga", 0.7362, 0.2595, 0.3774], ["O", 0.9187, 0.7434, 0.4028], ["O", 0.1204, 0.3363, 0.4502], ["Ga", 0.8052, 0.9673, 0.6443], ["Ga", 0.0376, 0.5325, 0.81], ["O", 0.0087, 0.3962, 0.2641], ["Ga", 0.7843, 0.0239, 0.3037], ["O", 0.785, 0.4672, 0.5581], ["Ga", 0.2699, 0.3333, 0.7336], ["Ga", 0.9346, 0.8243, 0.331], ["O", 0.7357, 0.4768, 0.6716], ["O", 0.7427, 0.1867, 0.7404], ["O", 0.9826, 0.5252, 0.7333], ["Ga", 0.759, 0.5194, 0.8314], ["O", 0.8041, 0.4334, 0.3389], ["O", 0.7312, 0.8469, 0.8892], ["O", 0.9587, 0.8722, 0.2527], ["Ga", 0.3847, 0.3922, 0.2903], ["O", 0.7208, 0.6707, 0.5611], ["O", 0.0882, 0.1996, 0.3456], ["Ga", 0.4278, 0.392, 0.8466], ["O", 0.5207, 0.7359, 0.508], ["Ga", 0.3845, 0.1892, 0.6809], ["Ga", 0.9922, 0.476, 0.3299], ["O", 0.6454, 0.1644, 0.8545], ["Ga", 0.6242, 0.0441, 0.5867], ["O", 0.4366, 0.3339, 0.73], ["Ga", 0.11, 0.8699, 0.6575], ["O", 0.3558, 0.6661, 0.6135], ["Ga", 0.9625, 0.1032, 0.7488], ["O", 0.6135, 0.8654, 0.2983], ["O", 0.2403, 0.3615, 0.2506], ["Ga", 0.9039, 0.612, 0.6991], ["O", 0.5558, 0.2221, 0.6634], ["O", 0.298, 0.4985, 0.7049], ["O", 0.422, 0.651, 0.8824], ["O", 0.6662, 0.8279, 0.6091], ["O", 0.9137, 0.3053, 0.3648], ["O", 0.5988, 0.5412, 0.8546], ["O", 0.311, 0.2073, 0.425], ["O", 0.6491, 0.7959, 0.4023], ["Ga", 0.0501, 0.692, 0.4003], ["O", 0.684, 0.0967, 0.3367], ["O", 0.0341, 0.5491, 0.4347], ["O", 0.86, 0.9361, 0.3453], ["O", 0.5143, 0.3158, 0.4898], ["O", 0.7387, 0.2606, 0.4582], ["O", 0.8863, 0.3602, 0.6459], ["O", 0.044, 0.0201, 0.4281], ["O", 0.3361, 0.4473, 0.8004], ["O", 0.4803, 0.928, 0.418], ["O", 0.1411, 0.3596, 0.6035], ["O", 0.2712, 0.006, 0.6954], ["O", 0.9181, 0.1097, 0.2555], ["Ga", 0.6187, 0.4672, 0.725], ["O", 0.6848, 0.9973, 0.5274], ["Ga", 0.302, 0.9191, 0.752], ["O", 0.9377, 0.7149, 0.6351], ["O", 0.5628, 0.729, 0.7823], ["O", 0.1467, 0.1637, 0.7674], ["Ga", 0.0073, 0.8622, 0.4619], ["Ga", 0.5074, 0.7842, 0.4385], ["Ga", 0.5379, 0.1992, 0.8115], ["Ga", 0.8721, 0.6557, 0.5662], ["Ga", 0.4936, 0.3286, 0.4148], ["O", 0.5566, 0.229, 0.3767], ["Ga", 0.4663, 0.1987, 0.3109], ["Ga", 0.0132, 0.797, 0.7957], ["O", 0.0038, 0.2463, 0.7039], ["O", 0.0625, 0.673, 0.3265], ["O", 0.4125, 0.0221, 0.3], ["O", 0.961, 0.638, 0.8304], ["Ga", 0.2001, 0.8775, 0.554], ["O", 0.228, 0.6014, 0.8024], ["O", 0.0692, 0.0509, 0.8762], ["O", 0.5012, 0.9646, 0.643], ["O", 0.6234, 0.6341, 0.6938], ["Ga", 0.7327, 0.7618, 0.7474], ["O", 0.4764, 0.0624, 0.76], ["O", 0.2098, 0.2264, 0.5368], ["O", 0.7828, 0.4361, 0.8891], ["Ga", 0.674, 0.3282, 0.5104], ["O", 0.754, 0.6772, 0.3114], ["H", 0.0461, 0.8801, 0.2407], ["H", 0.9633, 0.9599, 0.2487], ["H", 0.2517, 0.9295, 0.2176], ["H", 0.0697, 0.46, 0.2381], ["H", 0.2153, 0.2864, 0.9065], ["H", 0.7285, 0.3382, 0.8863], ["H", 0.0306, 0.4407, 0.9079], ["H", 0.4198, 0.695, 0.9151]]}, "definitions": "The barrier for holes is the channel's valence edge less the insulator's, and that for electrons is the insulator's conduction edge less the channel's. By our own rule, the glass's valence edge passes over one filled level for every 20 anions, which in oxides usually puts it 0.2 to 0.7 eV under the highest, and with nitrogen can put it further. Its conduction edge passes over up to as many empty levels that are spread over fewer than ten atoms.", "run_times": ["r²SCAN and HSE06 on the channel in our DFT code, 2 runs (3 to 12 atoms): 10 to 58 s each on 16 vCPUs (AMD EPYC).", "melt, quench and vibrations of the glass with PET-MAD, 6 runs (125 atoms): 2,142 to 2,286 s each on 4 vCPUs (AMD EPYC).", "r²SCAN relaxation of the glass in our DFT code, 6 runs (125 atoms): 135 to 645 s each on 16 vCPUs (AMD EPYC, Intel Xeon).", "levels of the glass in our DFT code, once with HSE06 and twice with dielectric-dependent PBE0, 6 runs (125 atoms): 434 to 827 s each on 16 vCPUs (AMD EPYC).", "melt and quench of the film with PET-MAD, 16 runs (157 atoms): 2,646 to 3,785 s each on 4 vCPUs (AMD EPYC).", "relaxation of the sheet on the film with PET-MAD and D3, 16 runs (193 atoms): 427 to 853 s each on 4 vCPUs (AMD EPYC, Intel Xeon).", "r²SCAN+rVV10 relaxation of the stack in our DFT code, 15 runs (193 atoms): 81 to 171 s each on 16 vCPUs (AMD EPYC, Intel Xeon).", "r²SCAN+rVV10 relaxation of the stack in our DFT code, with no result as it stopped with an error, 2 runs: 254 to 719 s each on 16 vCPUs (AMD EPYC, Intel Xeon)."]}